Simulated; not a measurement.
{"formula": "InP", "space_group": "F-43m", "property": "point defect", "of": {"defect": "P vacancy"}, "method": {"name": "DD-RSH-CAM supercell at one k-point, with the atoms relaxed from where r²SCAN+rVV10 left them after a search in PBEsol, and corrected for its size, with r²SCAN+rVV10's changes of energy in a larger supercell of 128 atoms", "program": "VASP 6.6.1, with our DFT code for the band gap and the permittivities, and pydefect 0.10.1 for the correction", "known_error": "Seven anion vacancies' levels were 0.2 eV from measured ones on average; those tests had no larger supercell and no relaxation in the hybrid."}, "notes": ["Charges from +3 to −3 were calculated, in a supercell of 54 atoms whose images lie 12.5 Å apart. There, at one mean-value k-point, away from Γ, VASP relaxed 18 defect structures with PBEsol, and then, with r²SCAN+rVV10, the best at each charge that the defect held. A relaxation stops, often at its first step in the second functional, once it is predicted to gain under 4 meV more in the first or 8 meV in the second, and that gain is counted. One that runs out of steps may have up to 50 meV left. The size correction (after Kumagai and Oba) uses a static permittivity of 12.5."], "caution": "The crystal's structure or ground state is in some doubt; see the notes after the results.", "structure": {"cell": {"a": 5.886}, "sites": [["In", "4a", 0, 0, 0], ["P", "4c", 0.25, 0.25, 0.25]], "relaxed_in": "r²SCAN+rVV10", "starting_structure": "a measured one from the Crystallography Open Database"}, "values": {"host_band_gap_eV": 1.46, "stable_charges": [1, -1], "further_charges_may_be_stable": true, "transition_levels": [{"charges": "+1/-1", "above_valence_band_eV": 1.14, "below_conduction_band_eV": 0.31}]}, "ground_state": {"method": "r²SCAN+rVV10", "program": "our DFT code", "energy_above_hull_meV_per_atom": 0, "magnetic_order": "none"}, "notes_on_the_results": {"notes": ["VASP then relaxed the perfect cell and five of the defect's structures in DD-RSH-CAM, on the same lattice but without dispersion forces. The perfect cell's atoms hardly moved. The valence-band top is the perfect cell's highest level, moved by r²SCAN's step from its k-point to the true top, and the gap of 1.5 eV is DD-RSH-CAM's by our DFT code. DD-RSH-CAM's share of exact exchange falls from 100% at short range to 10% at long range, which is the inverse of the crystal's electronic permittivity, and is half way between at 0.4 Å.", "With r²SCAN+rVV10, VASP also relaxed the states that are stable or nearly so in a larger supercell, of 128 atoms whose images lie 16.6 Å apart, and corrected them likewise. That changed their energies by +0.07 eV at +1, +0.09 eV at 0, −0.06 eV at −1 and +0.05 eV at −2. DD-RSH-CAM wasn't run in that cell, and its energies at those charges are given the same changes.", "As the Fermi level rises through the gap, the defect's charge goes from +1 to −1. (+1/−1) lies 1.14 eV above the valence-band top and 0.31 eV below the conduction-band bottom. It takes more than one electron at once, but there the charge 0 lies 0.07 eV higher, so near that a negative U isn't shown.", "Counting from the valence-band top, the study from r²SCAN+rVV10's energies, in HSE06's gap of 1.4 eV, has (+1/−1) at 0.95 eV. That puts (+1/−1) 0.47 eV below HSE06's conduction-band bottom.", "At a charge of +1, its 4 nearest In (at first 2.55 Å away) move by up to 0.4 Å outwards and 0.3 Å inwards. At a charge of −1, its 4 nearest In (at first 2.55 Å away) move about 0.35 Å inwards.", "The defect's own relaxation in DD-RSH-CAM gained 0.01 eV at +1, 0.02 eV at 0, 0.00 eV at −1, 0.01 eV at −2 and 0.01 eV at −3.", "The following capture's numbers are only for information, and aren't settled, since one of its two states isn't counted as stable. At a charge of −1 the defect can capture a hole from the valence-band top, which frees 1.07 eV. The atoms then move, by 9.7 amu^½ Å in mass-weighted distance, and give 0.48 eV to phonons, so the emission peaks at 0.59 eV. Of that relaxation, 0.04 eV is the correction for the cell's size, mostly for the ions' polarisation beyond it. The motion and its forces are only those within the cell. By the forces that set off that motion, the phonons' mean energy is 15 meV, and so the Huang–Rhys factor is 32. That makes the band 0.20 eV wide at half its height in the cold, and 0.37 eV at 300 K. The two states' parabolas cross 0.19 eV up, which is the classical barrier to capture without light. Any error in DD-RSH-CAM's gap passes into these energies. This capture is at the level (0/−1), 1.07 eV above the valence-band top and 0.39 eV below the conduction-band bottom. That isn't among the levels above, since the state at a charge of 0 misses being stable by 0.07 eV where it comes nearest. In that state, with one unpaired electron and 56% of the atoms' spin on two In, its 4 nearest In (at first 2.55 Å away) move by up to 0.1 Å outwards and 0.3 Å inwards.", "The remaining notes are on the crystal's structure and ground state.", "At its size, the gap in r²SCAN+rVV10 is typically 20 to 40% too narrow, by our tests, and can be under half the real one."]}, "run_times": {"this_property": ["Our DFT code, r²SCAN DFPT permittivity and Born charges with their ground state (2 atoms, 432 k-points, 2,000-point k-mesh for the density and further k-points of its own for the field's response): 9 s on 4 vCPUs (Intel Xeon).", "Our DFT code, RPA@r²SCAN dielectric matrix at one q-point with its ground state (2 atoms, 2×2×2 k-mesh, 458 empty bands, 150 eV screening cutoff): 2 s on 4 vCPUs (AMD EPYC).", "Our DFT code, DD-RSH-CAM single point (2 atoms, 7×7×7 k-mesh): 8 s on 16 vCPUs (AMD EPYC).", "Our DFT code, DD-RSH-CAM's screened stand-in single point with band energies (2 atoms, 7×7×7 k-mesh, bands at 2 k-points): 17 s on 16 vCPUs (AMD EPYC).", "Our DFT code, r²SCAN single point, 2 runs (2 atoms): 2 s (6×6×6 k-mesh) and 3 s (9×9×9 k-mesh) on 4 vCPUs (Intel Xeon).", "Our DFT code, r²SCAN single point with band energies, 3 runs (2 atoms): from 4 s (7×7×7 k-mesh, bands at 4 k-points) to 7 s (6×6×6 k-mesh, bands at 45 k-points) on 4 vCPUs, summing to 17 s.", "Our DFT code, HSE06 single point with band energies (2 atoms, 7×7×7 k-mesh, bands at 2 k-points): 11 s on 16 vCPUs (AMD EPYC).", "Our DFT code, r²SCAN DFPT Γ-point phonons, permittivity and Born charges with their ground state (2 atoms, 432 k-points, 2,000-point k-mesh for the density and further k-points of its own for the field's response): 14 s on 4 vCPUs (AMD EPYC).", "pydefect, finite-size charge corrections, 28 runs: 2 to 3 s each on 4 vCPUs, summing to 58 s.", "Its runs, timed or not, include those on the perfect crystal, and the semilocal search for the defect's structures."]}}